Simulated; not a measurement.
{"formula": "Ti3Sb2(PO4)6", "space_group": "R3", "property": "orbital make-up of the electronic states", "method": {"name": "r²SCAN, with Löwdin's projections of the states", "program": "our DFT code", "known_error": "In our tests on 61 crystals, our DFT code and VASP agreed within 0.05 eV on a centre and 1 point on a share nine times in ten, but another choice of orbitals often changes a share by 10 to 60% of itself, and typically moves a centre by 0.1 eV, or by 0.3 for an early metal's d and 0.7 for a metal's p."}, "notes": ["Our DFT code projects the states on free atoms' orbitals, made orthogonal by Löwdin's method, and our own script averages over energy, so counts and shares are approximate.", "A shell's centre is the mean energy of the middle 80% of its filled states, over all its element's atoms, and its marks are the means around their 10% and 90% points. Its count includes its share of the bonds, so a formally empty shell has one too.", "What a shell has below the lowest energy that is counted, as in the 2s bands of N, O and F, is left out, so its count can be short.", "Energies are from the valence-band top, and states are counted down to −12 eV, or −17 for Sb 5s. A shell may have gaps between its marks, so its centre is a mean and needn't be a level. Weight in a distant band can pull a mark far out, and the centre too.", "The shares of the highest filled and the lowest empty state are means over any states that are degenerate with them. Those within 0.3 eV can differ, since a flatter band nearby can outweigh that state.", "The rest of the states lies in shells that aren't named, such as most elements' outer s, or in no orbital, as between the atoms. Most metals' empty p shells aren't projected on, so their neighbours' counts and shares take in part of that weight.", "These states are calculated without spin–orbit coupling, which would split Sb 5p.", "The remaining notes are on the crystal's structure and ground state.", "The gap in r²SCAN is typically 20 to 30% too narrow, by our tests."], "caution": "The crystal's structure or ground state is in some doubt; see the notes after the results.", "structure": {"cell": {"a": 8.397, "c": 22.856}, "sites": [["Ti", "3a", 0, 0, 0], ["Ti", "3a", 0, 0, 0.2061], ["Ti", "3a", 0, 0, 0.5248], ["Sb", "3a", 0, 0, 0.375], ["Sb", "3a", 0, 0, 0.8193], ["P", "9b", 0.0156, 0.7243, 0.1049], ["P", "9b", 0.0245, 0.3357, 0.2802], ["O", "9b", -0.0131, 0.1787, 0.5645], ["O", "9b", -0.0706, 0.1459, 0.2508], ["O", "9b", 0.0519, 0.833, 0.0491], ["O", "9b", 0.0504, 0.8428, 0.158], ["O", "9b", 0.0718, 0.8494, 0.7714], ["O", "9b", 0.1202, 0.3326, 0.3348], ["O", "9b", 0.1817, 0.4566, 0.621], ["O", "9b", 0.1537, 0.6505, 0.1114]], "relaxed_in": "r²SCAN", "starting_structure": "a calculated one from the Materials Project"}, "values": {"filled_shells": {"Ti 3d": {"electrons_per_atom": 1.9, "centre_eV": -4.26, "lower_mark_eV": -7.5, "upper_mark_eV": -1.5}, "Sb 5s": {"electrons_per_atom": 1.7, "centre_eV": -6.13, "lower_mark_eV": -10.6, "upper_mark_eV": -0.6}, "Sb 5p": {"electrons_per_atom": 1.4, "centre_eV": -4.31, "lower_mark_eV": -7.6, "upper_mark_eV": -1.2}, "P 3p": {"electrons_per_atom": 1.0, "centre_eV": -5.46, "lower_mark_eV": -7.2, "upper_mark_eV": -2.5}, "O 2p": {"electrons_per_atom": 5.0, "centre_eV": -3.3, "lower_mark_eV": -7.0, "upper_mark_eV": -0.8}}, "shares_within_0.3_eV_of_the_valence_band_top_percent": {"O 2p": 83, "Sb 5s": 10, "Sb 5p": 2, "Ti 3d": 1, "P 3p": 1, "the rest": 2}, "shares_within_0.3_eV_of_the_conduction_band_bottom_percent": {"Ti 3d": 79, "O 2p": 15, "P 3p": 2, "Sb 5p": 1, "the rest": 3}, "shares_of_the_highest_filled_state_percent": {"O 2p": 81, "Sb 5s": 12, "Sb 5p": 2, "P 3p": 1, "Ti 3d": 1, "the rest": 2}, "shares_of_the_lowest_empty_state_percent": {"Ti 3d": 81, "O 2p": 13, "P 3p": 2, "the rest": 4}}, "ground_state": {"method": "r²SCAN", "program": "our DFT code", "energy_above_hull_meV_per_atom": 70, "magnetic_order": "none"}, "notes_on_the_results": {"notes": ["The remaining notes are on the crystal's structure and ground state.", "The crystal's relaxation moved far from the starting structure."]}, "run_times": {"this_property": ["Our DFT code, r²SCAN single point with density of states (35 atoms, 4×4×4 k-mesh, 8×8×8 k-mesh for the density of states): 2.5 min on 16 vCPUs (Intel Xeon)."]}}